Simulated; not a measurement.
{"formula": "Rb2BaMgBr6", "space_group": "P2_1/c", "property": "relaxed structure and formation energy", "method": {"name": "r²SCAN+rVV10", "program": "dft"}, "notes": ["A learned potential took the relaxation's first steps, and DFT finished it. No distortion of lower symmetry was looked for, except any that an order of spins or orbitals brings, so the crystal may be unstable against one.", "The hull is built from a list of measured and predicted phases of these elements, in the same method. Most of those were relaxed by a learned potential and then loosely by DFT, which in a few left the potential's cell as it was.", "A label such as Br1 counts that element's sites, in the structure's order.", "The formation energy is relative to bcc Rb, bcc Ba, hcp Mg and solid Br₂.", "Our list of phases has no other structure of this formula, so none was compared.", "The gap of a halide in r²SCAN+rVV10 is typically 25 to 35% too narrow, by our tests."], "values": {"formation_energy_eV_per_atom": -2.041, "energy_above_hull_meV_per_atom": 50, "cohesive_energy_eV_per_atom": 3.5, "band_gap_eV": 5.02, "gap_is_direct": false, "least_direct_gap_eV": 5.09, "density_g_per_cm3": 3.82, "volume_Å3_per_atom": 35.29, "magnetic_order": "none", "dimensions_of_bonding": 3, "is_polar": false, "nearest_neighbours_Å": {"Mg–Br": 2.67, "Ba–Br": 3.15, "Rb–Br": 3.4}, "neighbours": {"Rb": "8 Br at 3.40 to 3.95 Å [1 more Br at 4.48 Å]", "Ba": "6 Br (2 at 3.15 and 4 at 3.17 Å) [BaBr₆ octahedron]", "Mg": "6 Br (2 at 2.67, 2 at 2.68 and 2 at 2.70 Å) [MgBr₆ octahedron]", "Br1": "1 Mg at 2.67 Å, 1 Ba at 3.15 Å and 2 Rb at 3.42 Å", "Br2": "1 Mg at 2.68 Å, 1 Ba at 3.17 Å and 3 Rb (1 at 3.40, 1 at 3.64 and 1 at 3.95 Å)", "Br3": "1 Mg at 2.70 Å, 1 Ba at 3.17 Å and 3 Rb (1 at 3.44, 1 at 3.65 and 1 at 3.83 Å)"}, "lowest_mixture_of_other_formulas": [{"formula": "Rb4MgBr6", "space_group": "R-3c", "share_of_atoms": 0.367, "formation_energy_eV_per_atom": -1.931, "structure_is_from": "Alexandria"}, {"formula": "RbMgBr3", "space_group": "P6_3/mmc", "share_of_atoms": 0.333, "formation_energy_eV_per_atom": -1.848, "structure_is_by_analogy": true}, {"formula": "BaBr2", "space_group": "Pnma", "share_of_atoms": 0.3, "formation_energy_eV_per_atom": -2.556, "structure_is_from": "the Materials Project"}], "energy_above_that_mixture_meV_per_atom": 50}, "structure": {"cell": {"a": 7.706, "b": 8.168, "c": 13.531, "beta": 124.03}, "sites": [["Rb", "4e", 0.2798, 0.0764, 0.7535], ["Ba", "2a", 0, 0, 0], ["Mg", "2d", 0.5, 0, 0.5], ["Br", "4e", 0.1758, 0.0225, 0.2731], ["Br", "4e", 0.2607, 0.6752, 0.0478], ["Br", "4e", 0.3821, 0.2181, 0.0513]], "relaxed_in": "r²SCAN+rVV10", "before_relaxation": {"source": "a calculated one from the Alexandria database", "space_group": "P2_1/c", "cell": {"a": 7.982, "b": 8.267, "c": 13.873, "beta": 124.5}, "sites": [["Rb", "4e", 0.273, 0.0638, 0.7518], ["Ba", "2a", 0, 0, 0], ["Mg", "2d", 0.5, 0, 0.5], ["Br", "4e", 0.1797, 0.0257, 0.2732], ["Br", "4e", 0.2714, 0.6844, 0.0461], ["Br", "4e", 0.372, 0.2258, 0.0519]]}}, "notes_on_the_results": {"notes": ["Through its 6 Br, Ba shares corners with 6 Mg. Through its 6 Br, Mg shares corners with 6 Ba. That count leaves out Rb.", "No moments survive from a start with parallel spins.", "The band gap is indirect, from the zone-boundary point k = (0, 0.5, 0.5) to Γ. The least direct gap lies at Γ. Here k is in the reciprocal axes of the conventional cell."], "on_the_method": {"known_error": "On compounds with a large volume per atom in our tests, it missed measured formation enthalpies by 0.06 eV per atom and volumes by 1.7% on average. Its competing phases and elements may have used any of our builds. Put on one zero, their energies agreed within 0.13 meV per atom in nine of ten, but about one magnetic run in fifty ended in another state."}}, "run_times": {"relaxation_and_ground_state": ["The learned potential PET-MAD, first guess at the structure, which DFT may not use (20 atoms): 13 s on 4 vCPUs (AMD EPYC).", "r²SCAN+rVV10 single point (20 atoms, 18 k-points, spin-polarised): 13 s on 16 vCPUs (Intel Xeon).", "r²SCAN+rVV10 relaxation, 2 runs (20 atoms): 14 s (18 k-points, 5 steps) and 19 s (60 k-points, 2 steps) on 16 vCPUs (Intel Xeon).", "r²SCAN+rVV10 single point with band energies, 2 runs (20 atoms, 18 k-points): 18 s (bands at 56 k-points) and 21 s (bands at 35 k-points) on 16 vCPUs (Intel Xeon).", "Together these used 24 vCPU-minutes."]}}